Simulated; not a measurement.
{"reaction": "Ti(C5Me5)(NEt2)3 → Ti(C5Me5)(NEt2)2 + NEt2", "what": "Loss of NEt2 from tris(diethylamido)(pentamethylcyclopentadienyl)titanium as a radical, in the gas", "ligands": {"C5Me5": "pentamethylcyclopentadienyl", "NEt2": "diethylamido"}, "about": "Each species is calculated as one uncharged molecule in vacuum, in its lowest form found, whatever its form in a real solid, liquid or vapour. Molecules are chosen to fill series, and some have never been made.", "series": ["Loss of X from Ti(C5Me5)X3 as a radical, in the gas", "Loss of NEt2 from Ti(NEt2)3Z as a radical, in the gas"], "method": {"program": "The DFT code, in Gaussian basis sets, with all electrons and scalar relativity (X2C).", "structures": "Shapes, conformers and spins were searched with the learned potential OrbMol-v2. The lowest few of each spin were then relaxed in PBE0-D3(BJ), which also gave the harmonic vibrations. That used x2c-TZVPPall on C and H, and the energies' basis on other atoms.", "energies": "Single points on those structures, each with a search for lower electronic states, in x2c-TZVPPall (quadruple zeta from K on) with added diffuse functions, and with no counterpoise correction. Open shells are unrestricted, and so is a singlet where that lowers it. Each species has the spin that is lowest in ωB97M-V, which is the main method. ωB97M(2) is a double hybrid. Its second-order term can fail badly for a partly filled d shell, above all in the first row.", "thermal_terms": "An ideal gas at 1 bar, of rigid rotors with PBE0-D3(BJ)'s unscaled harmonic vibrations. The entropy of modes under about 100 cm⁻¹ is damped by Grimme's formula. Only one conformer counts, so entropies and free energies of floppy molecules are rough. All the methods share these terms, and the spin–orbit shift.", "charges_and_bond_orders": "Intrinsic charges and spin populations come from the DFT code's own form of intrinsic atomic orbitals, and bond orders are Wiberg–Mayer indices in similar orbitals.", "spin_orbit_coupling": "Only degenerate radicals' first-order lowering is counted, from their PBE0 orbitals, or for a free atom from the DFT code's built-in PBE atom."}, "check_against_measurements": "This reaction counts as unchecked, as the check had too few cases like it. On 30 measured transition metals' bond enthalpies (nearly all to F, Cl or methyl, and none of them to Zr or Hf), ωB97M-V is off by a mean of 18 kJ/mol (4.8%), and passes the marks that were set beforehand.", "check_of_the_search": "Of 139 random reactions that were searched again, with 2.5 times the effort and other random starts, 0 of 263 species and 2 of 32 saddles came out over 4 kJ/mol lower. The largest fall in a barrier was 41 kJ/mol (13%). The reaction enthalpies moved by a mean of 0.1 kJ/mol (0.04%). That leaves out 1 whose repeat hadn't ended.", "products_less_reactants": {"enthalpy_at_298_K_kJ_per_mol": {"ωB97M-V": 229.1, "PBE0-D3(BJ)": 223.0, "r²SCAN-D4": 240.1, "ωB97M(2)": 264.5}, "agreement": "The 4 values agree on its sign. They span 41 kJ/mol, or 18% of ωB97M-V's.", "its_parts_kJ_per_mol": {"ωB97M-V electronic energy": 246.6, "spin–orbit shift": 0.0, "PBE0-D3(BJ) zero-point energy": -23.5, "heating to 298 K": 6.0}, "PBE0-D3(BJ)_entropy_at_298_K_J_per_mol_K": 254, "ωB97M-V_Gibbs_energy_at_1_bar_kJ_per_mol": {"298 K": 153, "500 K": 105, "700 K": 58}, "D3(BJ)_dispersion's_part_of_PBE0's_value_kJ_per_mol": 53.3}, "the_broken_bond_in_PBE0-D3(BJ)": {"ligand": "NEt2", "distances_Å": {"Ti–N": 1.936}, "bond_order": 0.94, "relaxed_force_constant_N_per_m": 249, "ligand's_intrinsic_charge_e": -0.33, "ligand's_Bader_charge_e": -0.52, "electronic_energy_to_part_the_unrelaxed_fragments_kJ_per_mol": 326, "their_relaxation_afterwards_kJ_per_mol": {"the rest": -67, "the ligand": -18}}, "ceilings_on_the_rate": {"method": "A rough ceiling, as no path was searched: the equilibrium constant, times the rate at which the two products would rejoin if every collision of hard spheres 5 Å across did so, and at most kT/h. A barrier to rejoining, a change of spin or the need to line up makes the real rate lower, perhaps by powers of ten. It's the forward rate alone, in the high-pressure limit, so a small molecule at a reactor's pressure can be far slower, and a surface far faster. The rates aren't checked against measurements, and an error of 10 kJ/mol changes one 8-fold at 300 °C. The methods share their entropies, whose error can be tenfold too, and isn't in the spread.", "200 °C": {"log10_of_the_rate_per_s": {"ωB97M-V": -2.6, "PBE0-D3(BJ)": -1.9, "r²SCAN-D4": -3.8, "ωB97M(2)": -6.5}, "spread_across_methods_in_powers_of_ten": 4.6, "in_ωB97M-V": {"set_by": "the products' parting", "ΔH_kJ_per_mol": 228, "log10_of_the_prefactor_of_exp(−ΔH/RT)_per_s": 22.6}}, "300 °C": {"log10_of_the_rate_per_s": {"ωB97M-V": 1.7, "PBE0-D3(BJ)": 2.2, "r²SCAN-D4": 0.7, "ωB97M(2)": -1.6}, "spread_across_methods_in_powers_of_ten": 3.8, "in_ωB97M-V": {"set_by": "the products' parting", "ΔH_kJ_per_mol": 227, "log10_of_the_prefactor_of_exp(−ΔH/RT)_per_s": 22.4}}, "400 °C": {"log10_of_the_rate_per_s": {"ωB97M-V": 4.6, "PBE0-D3(BJ)": 5.1, "r²SCAN-D4": 3.8, "ωB97M(2)": 1.9}, "spread_across_methods_in_powers_of_ten": 3.2, "in_ωB97M-V": {"set_by": "the products' parting", "ΔH_kJ_per_mol": 226, "log10_of_the_prefactor_of_exp(−ΔH/RT)_per_s": 22.2}}}, "species": [{"species": "Ti(C5Me5)(NEt2)3", "name": "tris(diethylamido)(pentamethylcyclopentadienyl)titanium", "formula": "C22H45N3Ti", "spin": "singlet", "starts_relaxed": {"by the learned potential": 60, "by DFT, until clearly higher": 1}, "in_PBE0-D3(BJ)": {"bonds_to_the_centre": [{"ligand": "C5Me5", "count": 1, "binds": "by 5 of its 5 possible donor atoms", "distances_Å": {"Ti–C": [2.416, 2.425, 2.465, 2.472, 2.484]}, "sum_of_those_bonds'_orders": 0.98, "ligand's_intrinsic_charge_e": -0.37}, {"ligand": "NEt2", "count": 3, "distances_Å": {"Ti–N": 1.934}, "bond_order": 0.98, "relaxed_force_constant_N_per_m": 258, "ligand's_intrinsic_charge_e": -0.3}], "angles_degrees": {"C5Me5–Ti–N": [115, 117, 119], "N–Ti–N": [100, 101, 102]}, "centre's_charge_e": {"intrinsic": 1.3, "Bader": 2.04}, "dipole_moment_D": 0.96, "highest_filled_level_eV": -5.12, "orbital_gap_eV": 4.48, "zero_point_energy_kJ_per_mol": 1687.0, "entropy_at_298_K_J_per_mol_K": 841, "strongest_harmonic_infrared_bands_[cm⁻¹,km/mol]": [[898, 124], [2980, 125], [3041, 144], [3049, 133], [3117, 132]], "atoms_Å": "Ti 0.000 0.000 0.000; C 1.431 -3.192 -0.729; C 0.460 -2.139 -1.136; C 0.760 -1.127 -2.079; C 2.088 -1.015 -2.752; C -0.447 -0.446 -2.390; C -0.664 0.603 -3.430; C -1.479 -1.027 -1.624; C -2.939 -0.793 -1.804; C -0.919 -2.070 -0.841; C -1.716 -2.995 0.015; H 2.369 -2.770 -0.367; H 1.671 -3.825 -1.590; H 1.033 -3.841 0.048; H 2.056 -0.347 -3.613; H 2.402 -1.996 -3.120; H 2.878 -0.657 -2.087; H 0.218 0.741 -4.054; H -0.912 1.575 -2.998; H -1.487 0.317 -4.090; H -3.498 -1.007 -0.894; H -3.327 -1.454 -2.587; H -3.164 0.230 -2.103; H -1.082 -3.704 0.548; H -2.412 -3.579 -0.594; H -2.313 -2.458 0.756; C 3.644 -0.612 1.464; C 2.351 0.101 1.838; N 1.146 -0.600 1.438; C 0.976 -1.868 2.123; C 0.979 -1.800 3.645; H 4.508 -0.010 1.752; H 3.739 -1.581 1.958; H 3.689 -0.780 0.385; H 2.348 1.082 1.370; H 2.347 0.279 2.922; H 0.028 -2.304 1.805; H 1.750 -2.587 1.824; H 1.956 -1.515 4.040; H 0.740 -2.785 4.052; H 0.244 -1.089 4.021; C -1.254 1.029 3.464; C -1.850 0.167 2.359; N -1.528 0.612 1.018; C -2.557 1.432 0.416; C -2.930 2.699 1.177; H -1.487 0.615 4.449; H -1.633 2.050 3.430; H -0.169 1.067 3.356; H -1.499 -0.859 2.502; H -2.943 0.119 2.478; H -2.223 1.715 -0.587; H -3.483 0.853 0.280; H -3.401 2.467 2.133; H -2.062 3.330 1.368; H -3.649 3.278 0.591; C 3.120 2.250 -1.283; C 1.652 2.042 -1.632; N 0.812 1.682 -0.508; C 0.695 2.784 0.442; C 0.099 4.062 -0.135; H 3.695 2.459 -2.188; H 3.537 1.357 -0.812; H 3.269 3.088 -0.600; H 1.275 2.950 -2.119; H 1.586 1.261 -2.379; H 0.082 2.446 1.275; H 1.678 3.027 0.871; H -0.098 4.775 0.669; H -0.844 3.856 -0.646; H 0.768 4.552 -0.844"}}, {"species": "Ti(C5Me5)(NEt2)2", "name": "bis(diethylamido)(pentamethylcyclopentadienyl)titanium", "formula": "C18H35N2Ti", "spin": "doublet", "⟨S²⟩_in_ωB97M-V": 0.754, "starts_relaxed": {"by the learned potential": 48, "by DFT, until clearly higher": 2}, "in_PBE0-D3(BJ)": {"bonds_to_the_centre": [{"ligand": "C5Me5", "count": 1, "binds": "by 5 of its 5 possible donor atoms", "distances_Å": {"Ti–C": [2.334, 2.349, 2.365, 2.391, 2.42]}, "sum_of_those_bonds'_orders": 1.04, "ligand's_intrinsic_charge_e": -0.41}, {"ligand": "NEt2", "count": 2, "distances_Å": {"Ti–N": 1.942}, "bond_order": 0.88, "relaxed_force_constant_N_per_m": 261, "ligand's_intrinsic_charge_e": -0.38}], "angles_degrees": {"C5Me5–Ti–N": [123, 125], "N–Ti–N": [110]}, "centre's_charge_e": {"intrinsic": 1.16, "Bader": 1.73}, "centre's_intrinsic_spin_population": 1.06, "dipole_moment_D": 0.96, "highest_filled_level_eV": -4.6, "orbital_gap_eV": 3.94, "zero_point_energy_kJ_per_mol": 1310.9, "entropy_at_298_K_J_per_mol_K": 758, "strongest_harmonic_infrared_bands_[cm⁻¹,km/mol]": [[1203, 110], [2943, 226], [3033, 129], [3041, 190], [3119, 135]], "atoms_Å": "Ti 0.000 0.000 0.000; C -0.366 -3.310 1.135; C -0.973 -2.186 0.364; C -1.886 -1.214 0.828; C -2.456 -1.075 2.201; C -2.281 -0.408 -0.279; C -3.336 0.645 -0.227; C -1.625 -0.909 -1.433; C -1.807 -0.431 -2.833; C -0.787 -1.979 -1.028; C 0.044 -2.836 -1.924; H 0.710 -3.390 0.968; H -0.809 -4.265 0.835; H -0.522 -3.204 2.207; H -2.248 -0.094 2.635; H -2.060 -1.827 2.882; H -3.542 -1.200 2.178; H -3.231 1.282 0.653; H -3.311 1.288 -1.107; H -4.335 0.198 -0.185; H -2.554 -1.036 -3.357; H -0.880 -0.488 -3.405; H -2.144 0.604 -2.866; H -0.512 -3.720 -2.251; H 0.352 -2.301 -2.824; H 0.945 -3.192 -1.421; C 2.544 0.119 -1.394; C 1.817 1.400 -1.770; N 0.485 1.432 -1.219; C -0.316 2.518 -1.722; C 0.123 3.896 -1.244; H 3.569 0.121 -1.767; H 2.044 -0.758 -1.816; H 2.602 -0.002 -0.305; H 2.419 2.255 -1.426; H 1.778 1.483 -2.869; H -1.350 2.358 -1.407; H -0.320 2.512 -2.826; H 0.110 3.943 -0.153; H -0.546 4.668 -1.629; H 1.133 4.138 -1.580; C 2.205 -1.256 3.032; C 0.878 -0.517 2.917; N 0.798 0.326 1.744; C 1.451 1.609 1.962; C 0.556 2.620 2.664; H 3.047 -0.561 3.073; H 2.351 -1.906 2.167; H 2.236 -1.871 3.935; H 0.715 0.073 3.830; H 0.072 -1.250 2.890; H 2.372 1.473 2.547; H 1.759 2.028 1.001; H 1.086 3.559 2.845; H -0.322 2.832 2.050; H 0.206 2.242 3.627"}}, {"species": "NEt2", "name": "diethylaminyl radical", "formula": "C4H10N", "smiles": "CC[N]CC", "spin": "doublet", "⟨S²⟩_in_ωB97M-V": 0.754}], "run_times": ["search over shapes, conformers and spins, with the learned potential OrbMol-v2, 3 runs (15 to 71 atoms): 29 to 3,506 s each on 4 vCPUs (AMD EPYC).", "PBE0-D3(BJ) relaxations and vibrations, in the DFT code (71 atoms): 72 s on one H200.", "single points in four functionals, with PBE0's charges and bond orders, in the DFT code (71 atoms): 74 s on one H200.", "PBE0-D3(BJ) relaxations and vibrations, in the DFT code (56 atoms): 2,588 s on 32 vCPUs (AMD EPYC).", "single points in four functionals, with PBE0's charges and bond orders, in the DFT code (56 atoms): 1,226 s on 32 vCPUs (Intel Xeon).", "PBE0-D3(BJ) relaxations and vibrations, in the DFT code (15 atoms): 48 s on 4 vCPUs (AMD EPYC).", "single points in four functionals, with PBE0's charges and bond orders, in the DFT code (15 atoms): 64 s on 4 vCPUs (AMD EPYC).", "PBE0-D3(BJ) single points of the two unrelaxed fragments, in the DFT code (56 atoms): 44 s on 32 vCPUs (AMD EPYC)."]}